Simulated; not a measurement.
{"formula": "YRuRhGa2", "space_group": "I-4m2", "property": "electric field gradients and quadrupole couplings", "method": {"name": "r²SCAN", "program": "dft", "known_error": "In our tests on 74 crystals, 83 quadrupole couplings of various elements lay typically 10% from the measured ones, and within 25% four times in five, though small ones can be far off."}, "notes": ["The gradients are for atoms at rest. Vzz is the tensor's principal value of largest size. A coupling is the size of eQVzz/h, for the isotope's tabulated quadrupole moment Q (Stone, IAEA, INDC(NDS)-0833, 2021)."], "caution": "Some of these results are doubtful; see the notes after them.", "values": {"sites": {"Y": {"Vzz_1e21_V_per_m2": -9.03, "asymmetry": 0.0}, "Ru": {"Vzz_1e21_V_per_m2": 6.99, "asymmetry": 0.0, "isotope": "101Ru", "quadrupole_coupling_size_MHz": 77.8, "highest_NQR_line_MHz": 23.3}, "Rh": {"Vzz_1e21_V_per_m2": 8.12, "asymmetry": 0.0}, "Ga": {"Vzz_1e21_V_per_m2": 4.07, "asymmetry": 0.74, "Vzz_axis": "along c (towards a neighbouring Ga)", "isotope": "69Ga", "quadrupole_coupling_size_MHz": 16.8, "highest_NQR_line_MHz": 9.16}}}, "structure": {"cell": {"a": 4.34, "c": 9.439}, "sites": [["Y", "2a", 0, 0, 0], ["Ru", "2c", 0, 0.5, 0.25], ["Rh", "2d", 0, 0.5, 0.75], ["Ga", "4e", 0, 0, 0.3664]], "relaxed_in": "r²SCAN", "starting_structure": "a calculated one from the Alexandria database"}, "ground_state": {"method": "r²SCAN", "program": "dft", "energy_above_hull_meV_per_atom": 24, "magnetic_order": "none"}, "notes_on_the_results": {"notes": ["By Löwdin's projections, Ga's p orbital along the axis of Vzz holds 0.78 electrons, and the two across it 0.79 each on average. These counts move charge from anions to cations, so they compare only between sites with like neighbours, and to about 0.03 electron. In our tests an imbalance of under 0.2 electron followed the gradient poorly.", "At Y, Ru and Rh, a coarser mesh of k-points may change the gradient by up to a quarter, or by 0.04 × 10²¹ V/m² where it is small."]}, "run_times": {"this_property": ["r²SCAN single point with electric field gradients, 2 runs (5 atoms): 25 s (2,025 k-points) and 48 s (4,500 k-points) on 4 vCPUs (AMD EPYC).", "r²SCAN single point (5 atoms, 972 k-points): 21 s on 4 vCPUs (AMD EPYC).", "Together these used 6.3 vCPU-minutes."]}}